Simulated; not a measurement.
{"formula": "CuGa2AsS2", "space_group": "I-4m2", "property": "point defect", "of": {"defect": "Nd on Cu's site"}, "method": {"name": "HSE06 supercell at one k-point, with the atoms held where r²SCAN left them after a search in PBEsol, and corrected for its size, with the 4f electrons of Nd held in the core, as many as Nd³⁺ has", "program": "VASP 6.6.1, with our DFT code for the band gap and the permittivities, and pydefect 0.10.1 for the correction", "known_error": "This sort of defect wasn't checked systematically, but donors' levels deeper than 0.1 eV were 0.3 eV from measured ones on average, and anion vacancies' 0.5 eV; any level at which the 4f shell of Nd gains or loses an electron is missing, and so is any charge that needs one."}, "notes": ["Only the nearest neighbours are listed, so longer bonds may be left out.", "The remaining notes are on the crystal's structure and ground state.", "r²SCAN puts Cu's and Ag's filled d levels too high, so such a compound's gap is typically 0.6 to 1.1 eV too narrow, and can close."], "caution": "Some of these results are doubtful; see the notes after them.", "values": {"host_band_gap_eV": 1.16}, "structure": {"cell": {"a": 3.841, "c": 16.24}, "sites": [["Cu", "2a", 0, 0, 0], ["Ga", "4e", 0, 0, 0.3393], ["As", "2c", 0, 0.5, 0.25], ["S", "4f", 0, 0.5, 0.5782]], "relaxed_in": "r²SCAN", "starting_structure": "a calculated one, made by putting other elements into a structure from the Materials Project or the Crystallography Open Database and relaxing it with the learned potential PET-OMat"}, "ground_state": {"method": "r²SCAN", "program": "our DFT code", "energy_above_hull_meV_per_atom": 39, "magnetic_order": "none"}, "notes_on_the_results": {"notes": ["Charges from +2 to 0 were calculated, in a supercell of 54 atoms whose images lie 11.5 Å apart. There, at one mean-value k-point, away from Γ, VASP relaxed eleven defect structures with PBEsol, and then, with r²SCAN, the best at each charge that the defect held. A relaxation stops, often at its first step in the second functional, once it is predicted to gain under 4 meV more in the first or 8 meV in the second, and that gain is counted. One that runs out of steps may have up to 50 meV left. The size correction (after Kumagai and Oba) uses a static permittivity of 9.9 to 11.4 by axis, from our DFT code's perturbation theory with r²SCAN. That functional gives this crystal a direct gap of only 0.40 eV, so the permittivity is a rough one, from a coarse k-mesh that avoids the points of high symmetry.", "VASP then ran HSE06 on three of the defect's structures and on the perfect cell, with the atoms held. Those are the states that were stable in r²SCAN or might become so, and the hybrid hasn't tested any other charge. The valence-band top is the perfect cell's highest level, moved by r²SCAN's step from its k-point to the true top, and the gap of 1.2 eV is HSE06's by our DFT code.", "As the Fermi level rises through the gap, the defect's charge seems to go from +2 to 0. (+2/0) isn't settled: at a charge of +1, not every starting structure settled in the search for a distortion that traps its electron. Whatever that state's energy, the charges +2 and 0 cross 1.08 eV above the valence-band top and 0.08 eV below the conduction-band bottom. The charge of 0 may not be stable at all, since the state at a charge of +1 may lie lower. No negative state was found to be stable in the gap.", "Counting from the valence-band top, the study from r²SCAN's energies, in the same gap, has (+2/0) at 1.03 eV.", "At a charge of +2, it has 4 S at 2.65 to 2.67 Å, where Cu had 4 S at 2.30 Å. At a charge of 0, it has 4 S at 2.59 to 2.76 Å and 1 Ga at 3.00 Å, where Cu had 4 S at 2.30 Å, and lies 0.6 Å off the site, and one S atom has moved 1.0 Å away from the defect's site.", "The 4f electrons of Nd are held in the core, so any band edge, level or trapping that they would bring is left out. No run was made at a negative charge, since the search stops where PBEsol shows no level of the defect's own for more electrons, so such a state isn't ruled out. Not every starting structure settled in the search for a distortion that traps an electron at a charge of +2, so a lower state at a charge of +1 may have been missed.", "These further numbers aren't settled. By HSE06's own states, at +2, +1 and 0, (+2/+1) lies 0.04 eV inside the conduction band."]}, "run_times": {"this_property": ["Our DFT code, r²SCAN single point (6 atoms, 72 k-points): 6 s on 4 vCPUs (AMD EPYC).", "Our DFT code, HSE06 single point (6 atoms, 147 k-points): 26 s on 16 vCPUs (AMD EPYC).", "Our DFT code, r²SCAN single point with band energies (6 atoms, 144 k-points, bands at 4 k-points): 7 s on 4 vCPUs (AMD EPYC).", "Our DFT code, r²SCAN DFPT permittivity and Born charges with their ground state (6 atoms, 64 k-points): 2.8 min on 4 vCPUs (AMD EPYC).", "Our DFT code, r²SCAN DFPT Γ-point phonons with their ground state (6 atoms, 64 k-points): 12 min on 4 vCPUs (AMD EPYC).", "pydefect, finite-size charge corrections, 10 runs: 2 to 3 s each on 4 vCPUs (AMD EPYC), summing to 22 s.", "Its runs, timed or not, include those on the perfect crystal, and the semilocal search for the defect's structures."]}}